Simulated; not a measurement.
{"formula": "Sr2YSe3", "space_group": "P-3m1", "property": "orbital make-up of the electronic states", "method": {"name": "r²SCAN+rVV10, with Löwdin's projections of the states", "program": "our DFT code", "known_error": "In our tests on 61 crystals, our DFT code and VASP agreed within 0.05 eV on a centre and 1 point on a share nine times in ten, but another choice of orbitals often changes a share by 10 to 60% of itself, and typically moves a centre by 0.1 eV, or by 0.3 for an early metal's d and 0.7 for a metal's p."}, "notes": ["Our DFT code projects the states on free atoms' orbitals, made orthogonal by Löwdin's method, and our own script averages over energy, so counts and shares are approximate.", "A shell's centre is the mean energy of the middle 80% of its filled states, over all its element's atoms, and its marks are the means around their 10% and 90% points. Its count includes its share of the bonds, so a formally empty shell has one too.", "Energies are from the Fermi level, and states are counted down to −17 eV. A shell may have gaps between its marks, so its centre is a mean and needn't be a level. Weight in a distant band can pull a mark far out, and the centre too.", "Densities of states are of both spins, and are converged to about 5%, except beside narrow peaks and in dips. Those at the Fermi level are averaged over about 0.1 eV, so beside a steep edge they take in its tail.", "The rest of the states lies in shells that aren't named, such as most elements' outer s, or in no orbital, as between the atoms. Most metals' empty p shells aren't projected on, so their neighbours' counts and shares take in part of that weight.", "The empty d shell of Sr is projected on for the shares, and not for the counts.", "The d shells of Sr and Y are wide enough to take in part of the neighbours' states, so their weight in the filled states and at the Fermi level can be too high.", "These states are calculated without spin–orbit coupling, which would split Se 4p."], "structure": {"cell": {"a": 4.247, "c": 10.604}, "sites": [["Sr", "2d", "1/3", "2/3", 0.3273], ["Y", "1a", 0, 0, 0], ["Se", "1b", 0, 0, 0.5], ["Se", "2d", "1/3", "2/3", 0.8493]], "relaxed_in": "r²SCAN+rVV10", "starting_structure": "a calculated one from the Open Quantum Materials Database"}, "values": {"filled_shells": {"Y 4d": {"electrons_per_atom": 2.1, "centre_eV": null, "lower_mark_eV": null, "upper_mark_eV": -0.2}, "Se 4p": {"electrons_per_atom": 5.1, "centre_eV": -4.4, "lower_mark_eV": -5.6, "upper_mark_eV": -3.5}}, "states_at_the_fermi_level_per_eV_per_atom": 0.25, "mean_states_per_eV_per_atom_in_ranges_from_the_fermi_level": {"−1.5 to 0 eV": 0.11, "−0.3 to 0 eV": 0.24, "0 to 0.3 eV": 0.31, "0 to 1.5 eV": 0.45}, "shares_at_the_fermi_level_percent": {"Y 4d": 60, "Sr 4d": 27, "Se 4p": 8, "the rest": 6}, "states_at_the_fermi_level_per_eV_per_atom_of_its_element": {"Sr 4d": 0.2, "Y 4d": 0.88, "Se 4p": 0.038}}, "ground_state": {"method": "r²SCAN+rVV10", "program": "our DFT code", "energy_above_hull_meV_per_atom": 24, "magnetic_order": "none"}, "notes_on_the_results": {"notes": ["Part of Y 4d lies far down, among the s bands, which pull its lower mark down to −10.8 eV, and can pull its centre too, which comes out at −3.81 eV, so neither is given as a value.", "Within 1.5 eV of the Fermi level the density of states, per eV and atom and averaged over about 0.1 eV, is highest (0.73) at the upper end of that range. Unaveraged, it is under 0.002, as in a gap or a very light band, from about −2.88 to −0.98 eV."]}, "run_times": {"this_property": ["Our DFT code, r²SCAN+rVV10 single point with density of states, 2 runs (6 atoms, 400 k-points, 2,268-point k-mesh for the density of states): 16 to 17 s each on 16 vCPUs (AMD EPYC).", "Of these, the runs added for the analysis of the shells (methods run: r²SCAN+rVV10) used 4.5 vCPU-minutes.", "Of these, the runs added for the analysis of the Fermi level (methods run: r²SCAN+rVV10) used 4.3 vCPU-minutes.", "A calculation may also rest on runs that weren't added for it."]}}